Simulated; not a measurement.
{"formula": "Na2Ga2GeS6", "space_group": "Fdd2", "property": "an insulator's quasiparticle gap, with spin–orbit coupling", "method": {"name": "G₀W₀ with spin–orbit coupling, starting from the crystal as relaxed in r²SCAN", "program": "dft", "run_in": "G₀W₀ with spin–orbit coupling", "as_run": ["G₀W₀ from r²SCAN, by the DFT code, on the structure that r²SCAN relaxed in the DFT code, with the screening's full dependence on frequency and without phonons. Each band edge is then moved as spin–orbit coupling moves it in r²SCAN."], "by_quantity": ["band gap, least direct gap: G₀W₀ from r²SCAN, plus r²SCAN's shift by spin–orbit coupling"], "in_general": "One step of many-body perturbation theory corrects the band edges, usually r²SCAN's. With elements beyond Ni, each then moves as spin–orbit coupling moves it in r²SCAN. Excitons and phonons are left out. On 23 heavy-atom crystals it missed measured gaps by 0.2 eV on average and 0.9 at worst, mostly too wide. Beyond those, CsF's was 0.8 too narrow. Copper's filled d levels make gaps about 1 eV too narrow, probably partly because our basis is incomplete. The DFT code calculates the quasiparticle levels, and r²SCAN's with and without the coupling. Our own scripts extrapolate the first in plane waves and k-points, interpolate them onto the crystal's denser bands, and add the coupling's effect.", "caveats": ["No parameter was fitted to measurement, but r²SCAN is G₀W₀'s usual start here because it came nearest to measured gaps in tests, which may have included this crystal."]}, "notes": ["G₀W₀ from r²SCAN, by the DFT code, on the structure that r²SCAN relaxed in the DFT code, with the screening's full dependence on frequency and without phonons. Each band edge is then moved as spin–orbit coupling moves it in r²SCAN."], "values": {"band_gap_by_G₀W₀_plus_r²SCAN's_shift_by_spin–orbit_coupling_in_eV": 4.54, "least_direct_gap_by_G₀W₀_plus_r²SCAN's_shift_by_spin–orbit_coupling_in_eV": 4.54, "excess_of_the_least_direct_gap_over_the_band_gap_by_G₀W₀_plus_r²SCAN's_shift_by_spin–orbit_coupling_in_eV": 0}, "structure": {"cell": {"a": 12.588, "b": 22.667, "c": 7.322}, "sites": [["Na", "16b", 0.0834, 0.2049, 0], ["Ga", "16b", 0.1092, 0.1171, 0.538], ["Ge", "8a", 0, 0, 0.2536], ["S", "16b", 0.0502, 0.4251, 0.5806], ["S", "16b", 0.0643, 0.3612, 0.0689], ["S", "16b", 0.1109, 0.2735, 0.6763]], "relaxed_in": "r²SCAN", "starting_structure": "a measured one from the Crystallography Open Database"}, "notes_on_the_results": {"notes": ["Band gap in G₀W₀, with spin–orbit coupling: 4.54 eV, direct, at Γ. Without the coupling the band gap is 4.54 eV. The steps and the error that follow are of that gap.", "In r²SCAN, G₀W₀'s two edge states lie 3.25 eV apart. With bare exact exchange in place of r²SCAN's exchange and correlation they would lie 10.2 eV apart, so screening takes back 5.6 eV. The quasiparticles' weights Z are 0.77 at the top and 0.81 at the bottom.", "Convergence: 15 k-points, with the screening and the empty bands cut off at 100 eV, give an unconverged 4.51 eV. Extrapolating the mesh, from 8 and 15 points, changes that by 0.00 eV. Extrapolating the basis, by runs with harder PAW files and cutoffs of up to 260 eV on a coarser mesh, and by a remainder that is fitted to higher cutoffs in small cells, changes it by +0.03 eV. The numerical error is about ±0.05 eV, mostly from the basis."], "on_the_method": {"caveats": ["The numerical error is about ±0.05 eV, mostly from the basis."], "uncertainty_of_the_calculation": {"band gap": "0.05 eV"}}}, "run_times": {"this_calculation": ["G₀W₀@r²SCAN quasiparticle energies with their ground state, 4 runs (22 atoms): from 51 s (2×2×2 k-mesh, 1,280 bands, 100 eV screening cutoff) to 4.6 min (15 k-points, 1,280 bands, 100 eV screening cutoff) on 16 vCPUs, summing to 12 min.", "G₀W₀@r²SCAN quasiparticle energies with their ground state (22 atoms, 3 k-points, 1,280 bands, 100 eV screening cutoff): 1.9 min on 4 vCPUs (Intel Xeon).", "G₀W₀@r²SCAN quasiparticle energies with their ground state (22 atoms, 3 k-points, 5,083 bands, 260 eV screening cutoff): 6.1 min on 60 vCPUs (AMD EPYC).", "r²SCAN single point with band energies (22 atoms, 21 k-points, bands at 6 k-points): 17 s on 4 vCPUs (AMD EPYC).", "r²SCAN+SOC single point with band energies (22 atoms, 21 k-points, with a search for the band edges over many further k-points): 29 s on 16 vCPUs (AMD EPYC).", "Together these used 9.4 vCPU-hours."]}}